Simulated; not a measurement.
{"formula": "RbSi2BO6", "space_group": "P2_12_12_1", "property": "spin–orbit splittings at the band edges", "method": {"name": "r²SCAN with spin–orbit coupling", "program": "dft", "known_error": "In our tests on 11 semiconductors with no atom heavier than tellurium, r²SCAN's split-off energies were typically 5% under the measured ones (in Carrier and Wei, arXiv:cond-mat/0403409), while its gaps are usually too narrow, and its spin splittings have had only one test against measurement (Sakano et al., arXiv:1205.3005)."}, "notes": ["The bands, and so the gap, were made self-consistent with spin–orbit coupling, with no atom moved.", "The remaining notes are on the crystal's structure and ground state.", "The gap in r²SCAN is typically 20 to 30% too narrow, by our tests."], "values": {"r²SCAN_gap_without_the_coupling_eV": 6.08, "r²SCAN_gap_with_the_coupling_eV": 6.08, "valence_top_at": "Γ", "conduction_bottom_at": "Γ", "valence_spin_splitting_meV": 0, "valence_spin_splitting_coefficient_α_eV_Å": "under 0.05", "conduction_spin_splitting_meV": 0, "conduction_spin_splitting_coefficient_α_eV_Å": "under 0.05"}, "structure": {"cell": {"a": 4.783, "b": 10.162, "c": 10.525}, "sites": [["Rb", "4a", 0.2051, 0.034, 0.3152], ["Si", "4a", 0.2216, 0.3905, 0.4338], ["Si", "4a", 0.2344, 0.3038, 0.9258], ["B", "4a", 0.2187, 0.2296, 0.6572], ["O", "4a", 0.014, 0.3114, 0.3402], ["O", "4a", 0.0254, 0.7979, 0.4746], ["O", "4a", 0.0448, 0.1213, 0.6095], ["O", "4a", 0.1289, 0.2611, 0.7881], ["O", "4a", 0.1392, 0.5478, 0.4283], ["O", "4a", 0.1828, 0.3494, 0.5811]], "relaxed_in": "r²SCAN", "starting_structure": "a guess, made by putting other elements into another crystal's structure, and relaxing or resizing it with learned potentials"}, "ground_state": {"method": "r²SCAN", "program": "dft", "energy_above_hull_meV_per_atom": 0, "magnetic_order": "none"}, "notes_on_the_results": {"notes": ["Without the coupling, the valence edge at Γ has three levels within 149 meV. With it, the second pair of levels there lies 87 meV lower than the first, and the third 150 meV lower. The closest fit to one threefold level has a split-off energy of 13 meV. That doesn't count as a value, since unrelated levels can fit so small an energy by chance.", "Without the coupling, the conduction edge isn't a threefold level that lies clear of the other bands, so it gets no split-off energy.", "Spins at the valence edge: the band's two branches lie within 1 meV of each other. Near Γ they have no splitting that is linear in k, or one with a coefficient under 0.05 eV Å.", "Spins at the conduction edge: the band's two branches lie within 1 meV of each other. Near Γ they have no splitting that is linear in k, or one with a coefficient under 0.05 eV Å."]}, "run_times": {"this_property": ["r²SCAN+SOC single point with band energies (40 atoms, 24 k-points, with a search for the band edges over many further k-points): 5.6 min on 16 vCPUs (Intel Xeon)."]}}